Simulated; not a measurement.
{"formula": "KAu2", "space_group": "P6_3/mmc", "property": "electric field gradients and quadrupole couplings", "method": {"name": "r²SCAN", "program": "dft", "known_error": "These runs use's own PAW data, which differ from the ground state's."}, "notes": ["The gradients are for atoms at rest. Vzz is the tensor's principal value of largest size. A coupling is the size of eQVzz/h, for the isotope's tabulated quadrupole moment Q (Stone, IAEA, INDC(NDS)-0833, 2021). A site's number counts its element's sites in the structure's order.", "Spin–orbit coupling is left out, which can move the gradients at and beside Au. In our tests it moved some heavy elements' by next to nothing, and Bi's in Bi₂Se₃ by over half."], "caution": "Some of these results are doubtful; see the notes after them.", "values": {"sites": {"K": {"Vzz_1e21_V_per_m2": -0.75, "asymmetry": 0.0, "isotope": "39K", "quadrupole_coupling_size_MHz": 1.09, "highest_NQR_line_MHz": 0.546}, "Au1": {"Vzz_1e21_V_per_m2": -30.5, "asymmetry": 0.0, "Vzz_axis": "along c", "isotope": "197Au", "quadrupole_coupling_size_MHz": 403, "highest_NQR_line_MHz": 202}, "Au2": {"Vzz_1e21_V_per_m2": -26.4, "asymmetry": 0.24, "Vzz_axis": "at right angles to c", "isotope": "197Au", "quadrupole_coupling_size_MHz": 350, "highest_NQR_line_MHz": 177}}}, "structure": {"cell": {"a": 5.659, "c": 9.852}, "sites": [["K", "4f", "1/3", "2/3", 0.0605], ["Au", "2a", 0, 0, 0], ["Au", "6h", 0.833, 0.666, 0.25]], "relaxed_in": "r²SCAN", "starting_structure": "a measured one from the Crystallography Open Database"}, "ground_state": {"method": "r²SCAN", "program": "dft", "energy_above_hull_meV_per_atom": 0, "magnetic_order": "none"}, "notes_on_the_results": {"notes": ["By Löwdin's projections in the DFT code, Au1's d orbitals hold 9.86 electrons, and dxy + dx²−y² − (dxz + dyz)/2 − dz² is +0.04, with z along the axis of Vzz; Au2's d orbitals hold 9.81 electrons, and dxy + dx²−y² − (dxz + dyz)/2 − dz² is +0.07, with z along the axis of Vzz. These counts move charge from anions to cations, so they compare only between sites with like neighbours, and to about 0.03 electron. A positive imbalance makes Vzz more positive, but uneven p orbitals, which aren't counted, often outweigh it.", "The gradient at Au1 and Au2 is less sure than the known error says. Those of linear gold(I) were 11 to 38% too small, and those of square-planar gold(III) up to 1.9 mm/s off, most of all where the measured one is near zero.", "At K, a coarser mesh of k-points may change the gradient by up to a quarter, or by 0.04 × 10²¹ V/m² where it is small."]}, "run_times": {"this_property": ["r²SCAN single point with electric field gradients (12 atoms, 847 k-points): 48 s on 4 vCPUs (Intel Xeon).", "r²SCAN single point with electric field gradients on a coarser k-mesh as a check (12 atoms, 405 k-points): 43 s on 4 vCPUs (Intel Xeon).", "r²SCAN single point (12 atoms, 405 k-points): 25 s on 4 vCPUs (AMD EPYC).", "Together these used 7.7 vCPU-minutes."]}}